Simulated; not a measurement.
{"formula": "Ta2Cr4Zn3C3", "space_group": "C2/c", "property": "Bader charges", "method": {"name": "r²SCAN, with Bader's analysis of the density", "program": "our DFT code", "known_error": "In our tests on over 100 crystals, our DFT code's and VASP's mean charges of an element differed by 0.01 e in the median, and by about 0.3 e at most, in perchlorates, where our DFT code's match a calculation with all the electrons."}, "notes": ["A Bader charge is not an oxidation state: in a salt it's usually smaller, and in an alloy it also counts how the atoms share the space.", "Our own script averages the atoms' charges, and gives any maximum of the density on a bond between two like atoms of a non-metal or metalloid to those atoms.", "Electrons between the atoms, as in an electride, count as an atom's unless the density has a maximum there.", "The values leave out spin–orbit coupling.", "The remaining notes are on the crystal's structure and ground state.", "r²SCAN puts the magnetic metals Cr, Fe and Co too low in energy beside many of their compounds, so one that has been made can seem unstable, most of all where that element is among its competing phases.", "r²SCAN can give a metal moments that are too large, or that the real one lacks, and can choose the wrong order."], "structure": {"cell": {"a": 8.815, "b": 5.09, "c": 13.03, "beta": 103.06}, "sites": [["Ta", "8f", 0.0464, 0.0831, 0.8922], ["Cr", "8f", 0.1091, 0.4143, 0.0781], ["Cr", "8f", 0.2253, 0.4173, 0.422], ["Zn", "4e", 0, 0.4559, 0.25], ["Zn", "8f", 0.2308, 0.1471, 0.2503], ["C", "4c", 0.25, 0.25, 0], ["C", "8f", 0.0824, 0.2472, 0.4998]], "relaxed_in": "r²SCAN", "starting_structure": "a calculated one from the Open Quantum Materials Database"}, "values": {"mean_charges_e": {"Ta": 1.46, "Cr": 0.89, "Zn": -0.45, "C": -1.72}, "mean_basin_volumes_Å3": {"Ta": 14.4, "Cr": 9.7, "Zn": 15.0, "C": 9.9}}, "ground_state": {"method": "r²SCAN", "program": "our DFT code", "energy_above_hull_meV_per_atom": 68, "magnetic_order": "antiferromagnetic"}, "run_times": {"this_property": ["Our DFT code, r²SCAN single point with Bader charges (24 atoms, 300 k-points, spin-polarised): 1.8 min on 16 vCPUs (AMD EPYC)."]}}